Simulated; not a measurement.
{"formula": "NbN", "space_group": "Fm-3m", "property": "the elastic constants, and the bulk, shear and Young's moduli", "method": {"name": "small strains, starting from the crystal as relaxed in PBEsol", "program": "our DFT code", "run_in": "PBEsol", "as_run": ["Our DFT code strained the relaxed crystal, in PBEsol."], "in_general": "The cell is strained slightly along each independent direction, its atoms are relaxed, and the elastic constants are read from the stresses, in the ground state's own method and magnetic order. The moduli are Hill's means for a dense polycrystal at 0 K. They say how a perfect crystal gives at first, and nothing of when it yields or breaks. Our DFT code, VASP or ABINIT gives the forces and stresses, and our own scripts fit the constants to them. Outside our DFT code they also relax the atoms, and they correct VASP's stress for its cutoff."}, "notes": ["Our DFT code strained the relaxed crystal, in PBEsol."], "caution": "Some of these results are doubtful; see the notes after them.", "values": {"bulk_modulus_in_GPa": 336, "shear_modulus_in_GPa": 141, "Young's_modulus_in_GPa": 371}, "structure": {"cell": {"a": 4.38}, "sites": [["Nb", "4a", 0, 0, 0], ["N", "4b", 0.5, 0.5, 0.5]], "relaxed_in": "PBEsol", "starting_structure": "a measured one from the Crystallography Open Database"}, "notes_on_the_results": {"notes": ["Elastic constants in GPa (atoms relaxed under strains of about 2%): C₁₁ = 741, C₁₂ = 133, C₄₄ = 79.5.", "A polycrystal, by Hill's mean: bulk modulus 336 GPa, shear modulus 141 GPa, Young's modulus 371 GPa, Poisson's ratio 0.32. The crystal is so anisotropic that the mean is only a rough guide, since Reuss's and Voigt's bounds put the shear modulus between 113 and 169 GPa."]}, "run_times": {"this_calculation": ["Our DFT code, PBEsol relaxation in a fixed cell for the elastic constants, 2 runs (2 atoms, 26×26×26 k-mesh, 1 step): 3 to 7 s each on 16 vCPUs (AMD EPYC)."]}}